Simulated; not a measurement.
{"formula": "Mg30NiNbO32", "space_group": "P4/mmm", "property": "refractive index and optical absorption", "method": {"name": "r²SCAN+U by independent particles, moved to HSE06's gap, without excitons, local fields, phonons or spin–orbit coupling", "program": "dft", "known_error": "We have no test on magnets, and in our tests on 54 other crystals with direct gaps over 1.2 eV, it missed the refractive index measured below the gap by 3% on average."}, "notes": ["The onsets share the error of HSE06's gap. In our tests on 44 magnetic insulators of 3d metals, HSE06 missed the measured gap, mostly an edge of absorption, by 0.7 eV on average, and was usually too wide.", "The remaining notes are on the crystal's structure and ground state.", "r²SCAN+U can choose the wrong magnetic order, or give one to a crystal that really has none."], "caution": "Some of these results are doubtful; see the notes after them.", "values": {"refractive_index_at_long_wavelengths": 1.73, "electronic_permittivity": 2.99, "refractive_index_at_589_nm": 1.7, "refractive_index_at_589_nm_by_polarisation": {"across c": 1.69, "along c": 1.74}, "birefringence_at_long_wavelengths": 0.008, "birefringence_at_589_nm": 0.055, "abbe_number": null, "onset_of_direct_absorption_at_1_per_μm_eV": 1.93, "onset_above_band_gap_eV": 0.0, "onset_of_direct_absorption_at_10_per_μm_eV": 6.8, "direct_absorption_at_589_nm_per_μm": 0, "efficiency_of_an_ideal_solar_cell_0.5_μm_thick_by_direct_absorption_percent": 2.9}, "structure": {"cell": {"a": 8.444, "c": 8.445}, "sites": [["Mg", "1a", 0, 0, 0], ["Mg", "1c", 0.5, 0.5, 0], ["Mg", "2e", 0, 0.5, 0.5], ["Mg", "2f", 0, 0.5, 0], ["Mg", "4j", 0.2497, 0.2497, 0], ["Mg", "4k", 0.2474, 0.2474, 0.5], ["Mg", "8s", 0.2493, 0, 0.2504], ["Mg", "8t", 0.2479, 0.5, 0.2481], ["Ni", "1b", 0, 0, 0.5], ["Nb", "1d", 0.5, 0.5, 0.5], ["O", "2g", 0, 0, 0.2484], ["O", "2h", 0.5, 0.5, 0.2375], ["O", "4i", 0, 0.5, 0.2485], ["O", "4l", 0.2494, 0, 0], ["O", "4m", 0.2495, 0, 0.5], ["O", "4n", 0.2483, 0.5, 0], ["O", "4o", 0.2374, 0.5, 0.5], ["O", "8r", 0.25, 0.25, 0.2504]], "relaxed_in": "r²SCAN+U (U = 2.4 eV on Ni)", "starting_structure": "a calculated one from the Alexandria database"}, "ground_state": {"method": "r²SCAN+U", "program": "dft", "energy_above_hull_meV_per_atom": 74, "magnetic_order": "ferrimagnetic", "kind_of_order_is_decided_in_this_method": false}, "notes_on_the_results": {"notes": ["Every transition is moved up by 1.17 eV, which makes the least direct gap 1.93 eV, as in HSE06. That is also its band gap, to within 0.02 eV. The calculated cell is nearly 32 copies of a smaller one, whose bands it folds together, so the least direct gap here may be an indirect gap of that smaller cell.", "The transition across r²SCAN+U's least direct gap, at X in this cell's folded zone, is weak: its Kane energy 2|p|²/m is 0.02 eV, as a mean over polarisations (0.03 across c and 0.00 along c). That is summed over the 2 transitions within about 0.03 eV of the lowest. No transition at that point up to 3.0 eV higher has a mean Kane energy of 1 eV.", "Some polarisation reaches 1 per μm at 1.93 eV, but from 2.02 to 5.71 eV none does, and only at 5.76 eV do they all. By axis, it is first reached at 1.93 eV across c and 5.76 eV along c. In between, the strongest absorption falls back to 0.00 per μm, at 2.21 eV.", "The mean index doesn't rise from 656 nm to 486, where it is 1.84 and 1.74, so it has no Abbe number.", "Sunlight (AM1.5G) offers 16.4 mA/cm² above the band gap of 1.92 eV, of which a film 500 nm thick on a mirror, with no reflection at its front, absorbs 2.0. With only the radiative loss of a perfect absorber with that gap, a film's efficiency would be 2.9%. That is as uncertain as the absorption near the edge.", "The shift exceeds the gap that it corrects, so the strength of the absorption near the edge is uncertain. Where that absorption is strong, the index is uncertain too, even at long wavelengths. In a magnet one shift for all transitions is crude, and those within an ion's own shell, which colour many such crystals, are missing.", "A weaker band lies below the main absorption, and the onset at 1 per μm may be either's.", "HSE06 can hold up moments and open a false gap in a compound of a 4d or 5d metal that is really a metal, as many ruthenates and molybdates are.", "The remaining notes are on the crystal's structure and ground state.", "The lowest calculated mixture of competing phases rests on the fitted energy of Ni, with which that metal's compounds are usually off by 0.1 eV for each of its atoms, and seldom by over 0.3. Alloys and other metal-rich compounds of Ni are left out in r²SCAN+U, and one of them might lower the mixture.", "The magnetic order is undecided, since the lowest states are too close to rank with confidence.", "The crystal has moments on Nb, which has no U, and in our tests on such compounds the gap in r²SCAN+U was typically a third of HSE06's."]}, "run_times": {"this_property": ["HSE06 single point with band energies (64 atoms, 8 k-points, bands at 4 k-points, spin-polarised): 94 s on 32 vCPUs (Intel Xeon).", "r²SCAN+U single point with independent-particle optics (64 atoms, 150 k-points, 422 bands, k·p interpolation between the k-points, spin-polarised): 8.1 min on 16 vCPUs (Intel Xeon).", "r²SCAN+U single point with independent-particle optics (64 atoms, 150 k-points, 1 k-point for the optics, 86 empty bands, spin-polarised): 4.5 min on 16 vCPUs (Intel Xeon).", "Together these used 4.2 vCPU-hours."]}}